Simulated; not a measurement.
{"formula": "La2IrZnIn", "space_group": "P2_1/m", "property": "relaxed structure and formation energy", "method": {"name": "r²SCAN", "program": "dft", "known_error": "On alloys and other crystals with few anions or none in our tests, it missed measured formation enthalpies by 0.05 eV per atom and volumes by 1.5% on average. Its competing phases and elements may have used any of our builds. Put on one zero, their energies agreed within 0.13 meV per atom in nine of ten, but about one magnetic run in fifty ended in another state."}, "notes": ["A learned potential took the relaxation's first steps, and DFT finished it. No distortion of lower symmetry was looked for, except any that an order of spins or orbitals brings, so the crystal may be unstable against one.", "The values with spin–orbit coupling rest on a further run, with no atom moved. All the others leave it out.", "The hull is built from a list of measured and predicted phases of these elements, in the same method. Most of those were relaxed by a learned potential and then loosely by DFT, which in a few left the potential's cell as it was.", "In our tests the cohesive energies of 22 transition metals missed by 0.4 eV per atom on average, and a compound carries its elements' errors in proportion.", "The states at the Fermi level are averaged over about 0.1 eV.", "A label such as La1 counts that element's sites, in the structure's order.", "The formation energy is relative to double hcp La, fcc Ir, hcp Zn and tetragonal In.", "Our list of phases has no other structure of this formula, so none was compared."], "structure": {"cell": {"a": 7.384, "b": 4.54, "c": 8.058, "beta": 107.46}, "sites": [["La", "2e", 0.1363, 0.25, 0.3363], ["La", "2e", 0.2772, 0.25, 0.9488], ["Ir", "2e", 0.8753, 0.25, 0.9089], ["Zn", "2e", 0.5541, 0.25, 0.6763], ["In", "2e", 0.6604, 0.25, 0.351]], "relaxed_in": "r²SCAN", "before_relaxation": {"source": "a calculated one from the Alexandria database", "space_group": "P2_1/m", "cell": {"a": 7.436, "b": 4.559, "c": 8.064, "beta": 107.75}, "sites": [["La", "2e", 0.135, 0.25, 0.3354], ["La", "2e", 0.2792, 0.25, 0.9494], ["Ir", "2e", 0.8765, 0.25, 0.9107], ["Zn", "2e", 0.553, 0.25, 0.6752], ["In", "2e", 0.6665, 0.25, 0.3499]]}}, "values": {"formation_energy_eV_per_atom": -0.638, "energy_above_hull_meV_per_atom": 47, "cohesive_energy_eV_per_atom": 4.41, "band_gap_eV": 0.0, "states_at_fermi_level_per_eV_per_atom": 0.56, "unenhanced_sommerfeld_coefficient_mJ_per_K2_per_mol_of_atoms": 1.32, "density_g_per_cm3": 8.38, "volume_Å3_per_atom": 25.77, "magnetic_order": "none", "formation_energy_with_spin_orbit_eV_per_atom": -0.629, "band_gap_with_spin_orbit_eV": 0.0, "states_at_fermi_level_with_spin_orbit_per_eV_per_atom": 0.59, "dimensions_of_bonding": 3, "is_polar": false, "nearest_neighbours_Å": {"Ir–Zn": 2.54, "Zn–In": 2.74, "La–Ir": 2.89}, "neighbours": {"La1": "3 Ir (2 at 2.99 and 1 at 3.40 Å), 3 Zn (2 at 3.24 and 1 at 3.46 Å), 4 In (2 at 3.39, 1 at 3.55 and 1 at 3.84 Å) and 3 La (1 at 3.58 and 2 at 3.94 Å)", "La2": "3 Ir (1 at 2.89 and 2 at 2.92 Å), 3 Zn (1 at 3.42 and 2 at 3.68 Å), 3 In (2 at 3.45 and 1 at 3.61 Å) and 5 La (1 at 3.58, 2 at 3.88 and 2 at 3.94 Å)", "Ir": "1 Zn at 2.54 Å, 6 La (5 at 2.89 to 2.99 and 1 at 3.40 Å) and 2 Ir at 3.01 Å", "Zn": "1 Ir at 2.54 Å, 3 In (2 at 2.74 and 1 at 2.95 Å) and 4 La (2 at 3.24, 1 at 3.42 and 1 at 3.46 Å)", "In": "3 Zn (2 at 2.74 and 1 at 2.95 Å) and 6 La at 3.39 to 3.61 Å"}, "shortest_distances_of_other_pairs_Å": {"Zn–Zn": 3.54}, "lowest_mixture_of_other_formulas": [{"formula": "LaIrZn", "space_group": "Pnma", "share_of_atoms": 0.338, "formation_energy_eV_per_atom": -0.681, "structure_is_by_analogy": true}, {"formula": "La11Ir4In9", "space_group": "Cmmm", "share_of_atoms": 0.3, "formation_energy_eV_per_atom": -0.75, "structure_is_from": "Alexandria"}, {"formula": "LaZnIn", "space_group": "P6_3mc", "share_of_atoms": 0.263, "formation_energy_eV_per_atom": -0.6, "structure_is_from": "our own calculations"}, {"formula": "La5Ir3", "space_group": "P4/ncc", "share_of_atoms": 0.1, "formation_energy_eV_per_atom": -0.729, "structure_is_from": "the Materials Project"}], "energy_above_that_mixture_meV_per_atom": 47}, "notes_on_the_results": {"notes": ["No lower state came from starting with parallel spins."]}, "run_times": {"relaxation_and_ground_state": ["The learned potential PET-MAD, first guess at the structure, which DFT may not use (10 atoms): 11 s on 4 vCPUs (AMD EPYC).", "r²SCAN single point, 2 runs (10 atoms): 16 s (140 k-points, light settings) and 20 s (36 k-points, spin-polarised) on 4 vCPUs (AMD EPYC).", "r²SCAN single point, 3 runs (10 atoms): from 10 s (140 k-points, spin-polarised, light settings) to 14 s (336 k-points) on 16 vCPUs (AMD EPYC), summing to 35 s.", "r²SCAN relaxation (10 atoms, 144 k-points, 6 steps): 16 s on 16 vCPUs (AMD EPYC).", "r²SCAN single point with band energies (10 atoms, 180 k-points, bands at 255 k-points): 19 s on 16 vCPUs (AMD EPYC).", "r²SCAN single point with density of states (10 atoms, 80 k-points, 640-point k-mesh for the density of states): 13 s on 16 vCPUs (AMD EPYC).", "r²SCAN+SOC single point with density of states (10 atoms, 80 k-points, 640-point k-mesh for the density of states): 50 s on 16 vCPUs (AMD EPYC).", "Together these used 39 vCPU-minutes."]}}